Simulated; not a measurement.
{"formula": "Hf3ZrO8", "space_group": "P1", "property": "point defect", "of": {"defect": "Al on Zr's site"}, "method": {"name": "HSE06 supercell at one k-point, with the atoms held where r²SCAN left them after a search in PBEsol, and corrected for its size", "program": "VASP 6.6.1, with our DFT code for the band gap and the permittivities, and pydefect 0.10.1 for the correction", "known_error": "Only two deep acceptors' levels were checked, which were 0.06 and 0.13 eV deeper than measured."}, "notes": ["Charges from +1 to −1 were calculated, in a supercell of 96 atoms whose images lie 10.5 Å apart. There, at one mean-value k-point, away from Γ, VASP relaxed eight defect structures with PBEsol, and then, with r²SCAN, the best at each charge that the defect held. A relaxation stops, often at its first step in the second functional, once it is predicted to gain under 4 meV more in the first or 8 meV in the second, and that gain is counted. One that runs out of steps may have up to 50 meV left. The size correction (after Kumagai and Oba) uses a static permittivity of 20 to 25 by axis.", "This Al has no valence electron left to give once the defect's charge is −1, so at +1 the further holes are on the host's atoms, some of which may have formed a new bond. Only the nearest neighbours are listed, so longer bonds may be left out.", "The remaining notes are on the crystal's structure and ground state.", "The gap in r²SCAN is typically 20 to 30% too narrow, by our tests."], "caution": "Some of these results are doubtful; see the notes after them.", "structure": {"cell": {"a": 5.041, "b": 5.069, "c": 5.256, "alpha": 90.09, "beta": 90.01, "gamma": 90.15}, "sites": [["Hf", "1a", 0, 0, 0], ["Hf", "1a", 0, 0.5007, 0.4353], ["Hf", "1a", 0.5346, 0.5004, 0.9356], ["Zr", "1a", 0.5329, 0.0008, 0.4989], ["O", "1a", 0.1954, 0.1417, 0.3358], ["O", "1a", 0.2008, 0.6429, 0.1035], ["O", "1a", 0.3369, 0.1406, 0.8374], ["O", "1a", 0.3373, 0.6371, 0.6027], ["O", "1a", 0.7301, 0.2514, 0.1981], ["O", "1a", 0.7312, 0.7498, 0.2353], ["O", "1a", 0.8069, 0.2504, 0.7001], ["O", "1a", 0.8076, 0.7491, 0.7367]], "relaxed_in": "r²SCAN", "starting_structure": "an ordered model of a disordered alloy, made by putting other elements into a structure from the Materials Project or the Crystallography Open Database and relaxing it with the learned potential PET-OMat"}, "values": {"host_band_gap_eV": 5.78, "stable_charges": [1, -1], "transition_levels": [{"charges": "+1/-1", "above_valence_band_eV": 1.26, "below_conduction_band_eV": 4.52}]}, "ground_state": {"method": "r²SCAN", "program": "our DFT code", "energy_above_hull_meV_per_atom": 20, "magnetic_order": "none"}, "repeats": [{"of": "the study of a defect in HSE06", "report": ["Our DFT code repeated one HSE06 run for each charge that counts, on the structure that was picked from VASP's runs, with its own PAW files. Counting from the valence-band top, it has (+1/−1) at 1.28 eV (1.26 eV). VASP's values are in brackets. The gap, the step from the supercell's k-point to the true valence-band top and the permittivity weren't repeated. Our DFT code's orbitals weren't examined, so VASP's runs decide which states count."], "run_times": {"this_calculation": ["Our DFT code, HSE06 single point, 4 runs (96 atoms, 1 k-point): from 96 s (charged cell) to 5.1 min (spin-polarised) on 16 vCPUs (AMD EPYC), summing to 10 min.", "pydefect, finite-size charge corrections, 2 runs: 3 s each on 4 vCPUs (AMD EPYC).", "Our DFT code, r²SCAN single point with band energies (12 atoms, 128 k-points, bands at 26 k-points): 20 s on 4 vCPUs (AMD EPYC).", "Together these used 2.7 vCPU-hours."]}}], "notes_on_the_results": {"notes": ["VASP then ran HSE06 on three of the defect's structures and on the perfect cell, with the atoms held. Those are the states that were stable in r²SCAN or might become so, and the hybrid hasn't tested any other charge. The valence-band top is the perfect cell's highest level, moved by r²SCAN's step from its k-point to the true top, and the gap of 5.8 eV is HSE06's by our DFT code. These values leave out spin–orbit coupling, which narrows the ground state's gap by 0.03 eV.", "As the Fermi level rises through the gap, the defect's charge goes from +1 to −1. (+1/−1) lies 1.26 eV above the valence-band top and 4.52 eV below the conduction-band bottom. It takes more than one electron at once (negative U), and there the charge 0 lies 0.27 eV higher.", "Counting from the valence-band top, the study from r²SCAN's energies, in the same gap, has (+1/−1) at 1.12 eV.", "At a charge of −1, it has 6 O at 1.91 to 2.11 Å, where Zr had 7 O at 2.04 to 2.26 Å, and lies 0.3 Å off the site. At a charge of +1, it has 6 O at 1.84 to 2.24 Å, where Zr had 7 O at 2.04 to 2.26 Å, and lies 0.4 Å off the site, and one O atom has moved 1.0 Å off its site.", "At a charge of +1, HSE06 leaves a force of 1.1 eV/Å, net of any in the perfect cell, on an atom, so that state might gain up to some tenths of an eV by relaxing.", "HSE06 often makes so wide a gap too narrow, by a few tenths of an eV or, in the widest, by over 2 eV, so levels may lie further from one edge or both than is given, and one just inside the true gap may be missed."]}, "run_times": {"this_property": ["Our DFT code, r²SCAN single point (12 atoms, 90 k-points): 11 s on 4 vCPUs (AMD EPYC).", "Our DFT code, HSE06 single point with band energies (12 atoms, 36 k-points, bands at 2 k-points): 37 s on 16 vCPUs (AMD EPYC).", "Our DFT code, r²SCAN single point with band energies (12 atoms, 128 k-points, bands at 4 k-points): 13 s on 4 vCPUs (AMD EPYC).", "Our DFT code, r²SCAN DFPT Γ-point phonons, permittivity and Born charges with their ground state (12 atoms, 90 k-points, 90-point k-mesh for the density and further k-points of its own for the field's response): 76 s on 16 vCPUs (Intel Xeon).", "pydefect, finite-size charge corrections, 9 runs: 2 to 3 s each on 4 vCPUs (AMD EPYC), summing to 25 s.", "Its runs, timed or not, include those on the perfect crystal, and the semilocal search for the defect's structures."]}}